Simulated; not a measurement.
{"formula": "VPdAu", "space_group": "C2/c", "property": "relaxed structure and formation energy", "method": {"name": "r²SCAN", "program": "our DFT code", "known_error": "On magnetic metals in our tests, it missed measured formation enthalpies by 0.08 eV per atom and volumes by 2% on average. Its competing phases and elements may have used any of our builds. Put on one zero, their energies agreed within 0.13 meV per atom in nine of ten, but about one magnetic run in fifty ended in another state."}, "notes": ["A learned potential took the relaxation's first steps, and DFT finished it. No distortion of lower symmetry was looked for, except any that an order of spins or orbitals brings, so the crystal may be unstable against one.", "The values with spin–orbit coupling rest on a further run, with no atom moved and the spins started along c. All the others leave it out. In our tests on six compounds, our DFT code and VASP differed by 0.01 eV per atom on average in the coupling's effect on the formation energy.", "The hull is built from a list of measured and predicted phases of these elements, in the same method. Most of those were relaxed by a learned potential and then loosely by DFT, which in a few left the potential's cell as it was.", "In our tests the cohesive energies of 22 transition metals missed by 0.4 eV per atom on average, and a compound carries its elements' errors in proportion.", "The states at the Fermi level are averaged over about 0.1 eV.", "The formation energy is relative to bcc V, fcc Pd (ferromagnetic in r²SCAN, unlike the real metal; the moments lower that metal by about 10 meV per Pd atom) and fcc Au.", "Our list of phases has no other structure of this formula, so none was compared.", "r²SCAN can give a metal moments that are too large, or that the real one lacks, and can choose the wrong order.", "r²SCAN's large moments on V made several metals' volumes over 5% too large in our tests."], "values": {"formation_energy_eV_per_atom": -0.257, "energy_above_hull_meV_per_atom": 0, "cohesive_energy_eV_per_atom": 4.32, "band_gap_eV": 0.0, "states_at_fermi_level_per_eV_per_atom": 0.33, "unenhanced_sommerfeld_coefficient_mJ_per_K2_per_mol_of_atoms": 0.77, "density_g_per_cm3": 12.71, "volume_Å3_per_atom": 15.43, "magnetic_order": "antiferromagnetic", "kind_of_order_is_decided_in_this_method": true, "net_moment_μB_per_formula_unit": 0.0, "formation_energy_with_spin_orbit_eV_per_atom": -0.275, "band_gap_with_spin_orbit_eV": 0.0, "states_at_fermi_level_with_spin_orbit_per_eV_per_atom": 0.34, "dimensions_of_bonding": 3, "is_polar": false, "nearest_neighbours_Å": {"Pd–Au": 2.74, "V–Au": 2.74}, "neighbours": {"V": "5 Au (2 at 2.74, 2 at 2.76 and 1 at 2.88 Å), 5 Pd (2 at 2.74, 2 at 2.77 and 1 at 2.82 Å) and 2 V at 2.88 Å [cuboctahedron]", "Pd": "5 Au (1 at 2.74, 2 at 2.81 and 2 at 2.88 Å), 5 V (2 at 2.74, 2 at 2.77 and 1 at 2.82 Å) and 2 Pd at 2.80 Å [cuboctahedron]", "Au": "5 V (2 at 2.74, 2 at 2.76 and 1 at 2.88 Å), 5 Pd (1 at 2.74, 2 at 2.81 and 2 at 2.88 Å) and 2 Au at 2.81 Å [cuboctahedron]"}, "lowest_mixture_of_other_formulas": [{"formula": "VAu2", "space_group": "Immm", "share_of_atoms": 0.5, "formation_energy_eV_per_atom": -0.168, "structure_is_from": "the Materials Project"}, {"formula": "VPd2", "space_group": "Immm", "share_of_atoms": 0.5, "formation_energy_eV_per_atom": -0.314, "structure_is_from": "the Materials Project"}], "energy_above_that_mixture_meV_per_atom": -16}, "structure": {"cell": {"a": 4.781, "b": 8.437, "c": 4.771, "beta": 105.8}, "sites": [["V", "4e", 0, 0.2472, 0.25], ["Pd", "4e", 0, 0.9131, 0.25], ["Au", "4e", 0, 0.5881, 0.25]], "relaxed_in": "r²SCAN", "before_relaxation": {"source": "a calculated one from the Alexandria database", "space_group": "C2/c", "cell": {"a": 4.817, "b": 8.431, "c": 4.826, "beta": 108.15}, "sites": [["V", "4e", 0, 0.2475, 0.25], ["Pd", "4e", 0, 0.9132, 0.25], ["Au", "4e", 0, 0.5878, 0.25]]}}, "notes_on_the_results": {"notes": ["The relaxed crystal is itself among the listed phases, one from Alexandria."]}, "run_times": {"relaxation_and_ground_state": ["The learned potential PET-OMat, first guess at the structure, which DFT may not use (6 atoms): 9 s on 4 vCPUs (Intel Xeon).", "Our DFT code, r²SCAN single point, 8 runs: from 10 s (6 atoms, 5×5×5 k-mesh, spin-polarised) to 27 s (6 atoms, 360 k-points, spin-polarised, light settings) on 4 vCPUs (AMD EPYC), summing to 2.6 min.", "Our DFT code, r²SCAN single point, 18 runs (spin-polarised): from 10 s (12 atoms, 180 k-points, light settings) to 34 s (12 atoms, 480 k-points) on 16 vCPUs, summing to 5.1 min.", "Our DFT code, r²SCAN relaxation, 8 runs (spin-polarised): from 19 s (12 atoms, 216 k-points, 5 steps) to 46 s (12 atoms, 216 k-points, 9 steps) on 16 vCPUs, summing to 4.1 min.", "Our DFT code, r²SCAN single point with band energies (12 atoms, 486 k-points, bands at 374 k-points, spin-polarised): 37 s on 16 vCPUs (AMD EPYC).", "Our DFT code, r²SCAN single point with density of states (12 atoms, 108 k-points, 864-point k-mesh for the density of states, spin-polarised): 21 s on 16 vCPUs (AMD EPYC).", "Our DFT code, r²SCAN+SOC single point with density of states (12 atoms, 108 k-points, 864-point k-mesh for the density of states): 2.0 min on 16 vCPUs (AMD EPYC).", "Together these used 3.4 vCPU-hours."]}}